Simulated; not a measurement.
{"formula": "Zr2Be2Tl", "space_group": "Cmmm", "property": "relaxed structure and formation energy", "method": {"name": "r²SCAN", "program": "our DFT code", "known_error": "On alloys and other crystals with few anions or none in our tests, it missed measured formation enthalpies by 0.05 eV per atom and volumes by 1.5% on average. Its competing phases and elements may have used any of our builds. Put on one zero, their energies agreed within 0.13 meV per atom in nine of ten, but about one magnetic run in fifty ended in another state."}, "notes": ["A learned potential took the relaxation's first steps, and DFT finished it. No distortion of lower symmetry was looked for, except any that an order of spins or orbitals brings, so the crystal may be unstable against one.", "The values with spin–orbit coupling rest on a further run, with no atom moved. All the others leave it out. In our tests on six compounds, our DFT code and VASP differed by 0.01 eV per atom on average in the coupling's effect on the formation energy.", "The hull is built from a list of measured and predicted phases of these elements, in the same method. Most of those were relaxed by a learned potential and then loosely by DFT, which in a few left the potential's cell as it was.", "In our tests the cohesive energies of 22 transition metals missed by 0.4 eV per atom on average, and a compound carries its elements' errors in proportion.", "Without spin–orbit coupling, which lowers free atoms of Tl, Pb, Bi and Po, the cohesive energy is too high.", "The states at the Fermi level are averaged over about 0.1 eV.", "The formation energy is relative to ω-Zr (lower in r²SCAN than its usual form), hcp Be and hcp Tl.", "Our list of phases has no other structure of this formula, so none was compared."], "values": {"formation_energy_eV_per_atom": -0.27, "energy_above_hull_meV_per_atom": 0, "cohesive_energy_eV_per_atom": 4.48, "band_gap_eV": 0.0, "states_at_fermi_level_per_eV_per_atom": 0.47, "unenhanced_sommerfeld_coefficient_mJ_per_K2_per_mol_of_atoms": 1.1, "density_g_per_cm3": 7.89, "volume_Å3_per_atom": 17.03, "magnetic_order": "none", "formation_energy_with_spin_orbit_eV_per_atom": -0.294, "band_gap_with_spin_orbit_eV": 0.0, "states_at_fermi_level_with_spin_orbit_per_eV_per_atom": 0.47, "dimensions_of_bonding": 3, "is_polar": false, "nearest_neighbours_Å": {"Be–Be": 2.12, "Be–Tl": 2.57, "Zr–Be": 2.67}, "neighbours": {"Zr": "6 Be (2 at 2.67 and 4 at 2.72 Å), 4 Tl at 3.17 Å and 5 Zr (2 at 3.20, 2 at 3.59 and 1 at 3.62 Å)", "Be": "2 Be at 2.12 Å (116° apart), 1 Tl at 2.57 Å and 6 Zr (2 at 2.67 and 4 at 2.72 Å)", "Tl": "2 Be at 2.57 Å (180° apart) and 8 Zr at 3.17 Å"}, "shortest_distances_of_other_pairs_Å": {"Tl–Tl": 3.59}, "lowest_mixture_of_other_formulas": [{"formula": "Zr5BeTl3", "space_group": "P6_3/mcm", "share_of_atoms": 0.6, "formation_energy_eV_per_atom": -0.213, "structure_is_by_analogy": true}, {"formula": "ZrBe5", "space_group": "P6/mmm", "share_of_atoms": 0.4, "formation_energy_eV_per_atom": -0.262, "structure_is_from": "the Materials Project"}], "energy_above_that_mixture_meV_per_atom": -37}, "structure": {"cell": {"a": 3.589, "b": 12.54, "c": 3.784}, "sites": [["Zr", "4i", 0, 0.1444, 0], ["Be", "4j", 0, 0.2947, 0.5], ["Tl", "2c", 0.5, 0, 0.5]], "relaxed_in": "r²SCAN", "before_relaxation": {"source": "a calculated one from the Alexandria database", "space_group": "Cmmm", "cell": {"a": 3.616, "b": 12.628, "c": 3.771}, "sites": [["Zr", "4i", 0, 0.1448, 0], ["Be", "4j", 0, 0.2937, 0.5], ["Tl", "2c", 0.5, 0, 0.5]]}}, "notes_on_the_results": {"notes": ["The relaxed crystal is itself among the listed phases, one from Alexandria.", "No lower state came from starting with parallel spins."]}, "run_times": {"relaxation_and_ground_state": ["The learned potential PET-MAD, first guess at the structure, which DFT may not use (5 atoms): 7 s on 4 vCPUs (AMD EPYC).", "Our DFT code, r²SCAN single point, 5 runs (5 atoms): from 3 s (400 k-points, light settings) to 15 s (400 k-points, spin-polarised, light settings) on 4 vCPUs, summing to 40 s.", "Our DFT code, r²SCAN relaxation, 2 runs (5 atoms): 9 s (400 k-points, 7 steps) and 14 s (1,080 k-points, 5 steps) on 4 vCPUs.", "Our DFT code, r²SCAN single point with band energies (5 atoms, 576 k-points, bands at 415 k-points): 8 s on 4 vCPUs (Intel Xeon 6975P-C).", "Our DFT code, r²SCAN single point with density of states (5 atoms, 288 k-points, 2,304-point k-mesh for the density of states): 19 s on 4 vCPUs (Intel Xeon).", "Our DFT code, r²SCAN+SOC single point with density of states (5 atoms, 288 k-points, 2,304-point k-mesh for the density of states): 50 s on 4 vCPUs (Intel Xeon).", "Together these used 9.8 vCPU-minutes."]}}